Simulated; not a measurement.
{"formula": "MgB2C2", "space_group": "Cmce", "property": "relaxed structure and formation energy", "method": {"name": "r²SCAN", "program": "dft", "known_error": "On alloys and other crystals with few anions or none in our tests, it missed measured formation enthalpies by 0.05 eV per atom and volumes by 1.5% on average. Its competing phases and elements may have used one too. Put on one zero, their energies agreed within 0.13 meV per atom in nine of ten, but about one magnetic run in fifty ended in another state."}, "notes": ["A learned potential took the relaxation's first steps, and DFT finished it. No distortion of lower symmetry was looked for, except any that an order of spins or orbitals brings, so the crystal may be unstable against one.", "The hull is built from a list of measured and predicted phases of these elements, in the same method. Most of those were relaxed by a learned potential and then loosely by DFT, which in a few left the potential's cell as it was.", "A label such as Mg1 counts that element's sites, in the structure's order.", "The gap in r²SCAN is typically 20 to 30% too narrow, by our tests."], "values": {"formation_energy_eV_per_atom": -0.226, "energy_above_hull_meV_per_atom": 0, "cohesive_energy_eV_per_atom": 6.09, "band_gap_eV": 1.3, "gap_is_direct": false, "least_direct_gap_eV": 1.46, "density_g_per_cm3": 2.44, "volume_Å3_per_atom": 9.51, "magnetic_order": "none", "dimensions_of_bonding": 3, "is_polar": false, "nearest_neighbours_Å": {"B–C": 1.56, "Mg–C": 2.25, "Mg–B": 2.31}, "neighbours": {"Mg1": "6 C (2 at 2.25, 2 at 2.36 and 2 at 2.49 Å) and 6 B (2 at 2.31, 2 at 2.43 and 2 at 2.49 Å)", "Mg2": "6 B at 2.33 to 2.55 Å and 6 C at 2.41 to 2.49 Å", "B1": "3 C (2 at 1.57 and 1 at 1.58 Å)", "B2": "3 C at 1.58 Å and 4 Mg (1 at 2.33, 2 at 2.49 and 1 at 2.50 Å)", "B3": "3 C (1 at 1.56, 1 at 1.58 and 1 at 1.59 Å) and 3 Mg (1 at 2.42, 1 at 2.43 and 1 at 2.55 Å)", "C1": "3 B (2 at 1.56 and 1 at 1.58 Å) and 2 Mg at 2.25 Å", "C2": "3 B (1 at 1.58 and 2 at 1.59 Å) and 4 Mg (1 at 2.47 and 3 at 2.49 Å)", "C3": "3 B (1 at 1.57 and 2 at 1.58 Å) and 3 Mg (1 at 2.36, 1 at 2.41 and 1 at 2.43 Å)"}, "shortest_distances_of_other_pairs_Å": {"Mg–Mg": 3.11}, "lowest_mixture_of_other_formulas": [{"formula": "MgB2", "space_group": "P6/mmm", "share_of_atoms": 0.6, "formation_energy_eV_per_atom": -0.182, "structure_is_from": "the Materials Project"}, {"formula": "C", "share_of_atoms": 0.4}], "energy_above_that_mixture_meV_per_atom": -117}, "structure": {"cell": {"a": 10.881, "b": 9.429, "c": 7.413}, "sites": [["Mg", "8d", 0.1523, 0, 0], ["Mg", "8f", 0, 0.221, 0.4893], ["B", "8e", 0.25, 0.0941, 0.25], ["B", "8f", 0, 0.0883, 0.2242], ["B", "16g", 0.1278, 0.1592, 0.7448], ["C", "8e", 0.25, 0.4267, 0.25], ["C", "8f", 0, 0.0795, 0.7696], ["C", "16g", 0.1245, 0.1746, 0.2238]], "relaxed_in": "r²SCAN", "before_relaxation": {"source": "a calculated one from the Materials Project", "space_group": "Cmce", "cell": {"a": 10.882, "b": 9.43, "c": 7.407}, "sites": [["Mg", "8d", 0.1523, 0, 0], ["Mg", "8f", 0, 0.2215, 0.4908], ["B", "8e", 0.25, 0.094, 0.25], ["B", "8f", 0, 0.0881, 0.2248], ["B", "16g", 0.1278, 0.1594, 0.7451], ["C", "8e", 0.25, 0.4265, 0.25], ["C", "8f", 0, 0.0797, 0.7699], ["C", "16g", 0.1245, 0.1744, 0.2241]]}}, "notes_on_the_results": {"notes": ["Through its 6 C, Mg1 shares edges with 3 Mg and 6 B, and corners with 6 Mg (Mg–C–Mg 138 to 144°) and 6 B. Through its 6 C, Mg2 shares faces with 2 Mg, edges with 2 Mg and 6 B, and corners with 4 Mg (Mg–C–Mg 138 to 140°) and 6 B. Through its 3 C, B1 shares edges with 2 Mg, and corners with 4 Mg and 6 B (B–C–B 117 to 121°). Through its 3 C, B2 shares edges with 4 Mg, and corners with 2 Mg and 6 B (B–C–B 118 to 122°). Through its 3 C, B3 shares edges with 3 Mg, and corners with 3 Mg and 6 B (B–C–B 117 to 122°).", "The formation energy is relative to hcp Mg, α-rhombohedral B and graphite.", "Another structure of this formula, one from the Materials Project in space group Pnnm, lies 5 meV per atom above the crystal, which counts as a tie, and its volume is about 3% smaller.", "The relaxed crystal is itself among the listed phases, one from the Materials Project, and the Materials Project or the COD lists a sample in its space group.", "No moments survive from a start with parallel spins.", "The band gap is indirect, from Γ to the zone-boundary point k = (1, 0, 0). The least direct gap lies at Γ. Here k is in the reciprocal axes of the conventional cell."]}, "run_times": {"relaxation_and_ground_state": ["The learned potential PET-MAD, first guess at the structure, which DFT may not use (40 atoms): 18 s on 4 vCPUs (Intel Xeon).", "r²SCAN single point, 2 runs (40 atoms): 9 s (32 k-points, spin-polarised) and 9 s (96 k-points) on 16 vCPUs (AMD EPYC).", "r²SCAN relaxation (40 atoms, 32 k-points, 6 steps): 9 s on 16 vCPUs (AMD EPYC).", "r²SCAN single point with band energies, 3 runs (40 atoms, 32 k-points): from 8 s (bands at 24 k-points) to 9 s (bands at 45 k-points) on 16 vCPUs (AMD EPYC), summing to 25 s.", "Together these used 15 vCPU-minutes."]}}